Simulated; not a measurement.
{"formula": "Ag2AlBO4", "space_group": "I-4", "property": "band gap under pressure", "method": {"name": "r²SCAN, from cells of slightly less and more volume with the shape and atoms relaxed, at 0 K", "program": "dft", "known_error": "In our tests of r²SCAN on nine mostly stiff crystals without moments, the gap's dE/d ln V was on average 1.0 eV from the measured one and its dE/dP 7 meV per GPa, though a soft crystal's error per GPa can be many times that."}, "notes": ["The remaining notes are on the crystal's structure and ground state.", "r²SCAN puts Cu's and Ag's filled d levels too high, so such a compound's gap is typically 0.8 to 1.5 eV too narrow, and can close."], "structure": {"cell": {"a": 4.837, "c": 7.427}, "sites": [["Ag", "2a", 0, 0, 0], ["Ag", "2c", 0, 0.5, 0.25], ["Al", "2b", 0, 0, 0.5], ["B", "2d", 0, 0.5, 0.75], ["O", "8g", 0.1141, 0.2762, 0.6354]], "relaxed_in": "r²SCAN", "starting_structure": "a calculated one from the Alexandria database"}, "values": {"gap_slope_with_pressure_meV_per_GPa": 8.2, "gap_slope_with_log_volume_eV": -1.3, "least_direct_gap_slope_with_log_volume_eV": -1.3, "hydrostatic_bulk_modulus_GPa": 159}, "ground_state": {"method": "r²SCAN", "program": "dft", "energy_above_hull_meV_per_atom": 71, "band_gap_eV": 1.33, "magnetic_order": "none"}, "notes_on_the_results": {"notes": ["With 2% less and more volume (steps of 0.02 in ln V), and the shape and atoms relaxed, the pressure changes by +3.31 and −3.04 GPa, which is a bulk modulus of 159 GPa. Each 1% of volume changes a by 0.28% and c by 0.45%.", "The r²SCAN gap changes by +26 meV when squeezed and by −26 meV when stretched, so dE/d ln V is −1.30 eV and dE/dP is 8.2 meV per GPa.", "The least direct gap changes by +27 meV when squeezed and by −25 meV when stretched, so its dE/d ln V is −1.30 eV and its dE/dP is 8.2 meV per GPa."]}, "run_times": {"this_property": ["r²SCAN relaxation in a fixed cell, 7 runs (8 atoms, 432 k-points): from 5 s (1 step) to 10 s (4 steps) on 16 vCPUs (AMD EPYC), summing to 54 s.", "r²SCAN single point with band energies, 3 runs (8 atoms, 5×5×5 k-mesh, bands at 42 k-points): 8 to 10 s each on 4 vCPUs (AMD EPYC), summing to 27 s.", "Together these used 16 vCPU-minutes."]}}